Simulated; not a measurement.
{"formula": "YSc2Zr2", "space_group": "P4/mbm", "property": "magnetic ordering temperature, exchange couplings and magnons", "method": {"name": "r²SCAN linear response, with a classical Monte Carlo", "program": "The DFT code and UppASD 6.0.2"}, "notes": ["The spins are turned slightly, with all the electrons free to relax, and the energy is mapped on E = −Σ J e·e over pairs of unit vectors, so a positive J favours parallel spins.", "The Curie–Weiss temperature is much rougher than an ordering temperature, and can have the wrong sign where couplings compete.", "A coupling's neighbours are the number of such pairs that an atom of its first site has, on average."], "caution": "Some of these results are doubtful; see the notes after them.", "structure": {"cell": {"a": 8.664, "c": 3.44}, "sites": [["Y", "2a", 0, 0, 0], ["Sc", "4h", 0.1721, 0.6721, 0.5], ["Zr", "4g", 0.3775, 0.8775, 0]], "relaxed_in": "r²SCAN", "starting_structure": "a calculated one from the Alexandria database"}, "values": {"neel_temperature_K": 84, "mean_field_temperature_K": 99, "curie_weiss_temperature_K": 67, "model_keeps_the_order": true, "magnon_bandwidth_meV": 133, "mean_spins_with_what_they_induce_μB": {"Zr": 0.57}, "chief_couplings": [{"pair": "Zr–Zr", "distance_Å": 3.0, "neighbours": 1, "spins": "parallel", "J_meV": 0.98}, {"pair": "Zr–Zr", "distance_Å": 3.44, "neighbours": 2, "spins": "parallel", "J_meV": 2.66}, {"pair": "Zr–Zr", "distance_Å": 4.56, "neighbours": 2, "spins": "parallel", "J_meV": 3.66}, {"pair": "Zr–Zr", "distance_Å": 4.86, "neighbours": 4, "spins": "opposed", "J_meV": -1.26}, {"pair": "Zr–Zr", "distance_Å": 5.96, "neighbours": 8, "spins": "opposed", "J_meV": -0.3}, {"pair": "Zr–Zr", "distance_Å": 6.88, "neighbours": 2, "spins": "parallel", "J_meV": 0.72}, {"pair": "Zr–Zr", "distance_Å": 6.88, "neighbours": 2, "spins": "parallel", "J_meV": -0.02}, {"pair": "Zr–Zr", "distance_Å": 8.42, "neighbours": 8, "spins": "opposed", "J_meV": 0.36}]}, "ground_state": {"method": "r²SCAN", "program": "dft", "energy_above_hull_meV_per_atom": 106, "magnetic_order": "antiferromagnetic"}, "notes_on_the_results": {"notes": ["In this calculation it is a metal. The moment on Sc (0.22 μB) counts as induced, and not as a spin. Induced moments are by Hirshfeld's partitioning.", "All of one atom's couplings add up to: Zr +25.5 meV. In such a sum each counts as positive where it favours this order. The model fades them out between 12 and 24 Å, and each sum is of the faded ones, though the chief couplings are given whole. Couplings that aren't listed change these sums markedly. In the model, parallel spins lie 4.1 meV per spin above this order, with the structure held.", "In the model this order is stable against every small turn, so no spiral, canting or other order lies lower.", "Moments this small change their size as they turn, which the model leaves out, so the temperatures may be wrong by a factor of two or more.", "The magnons are from linear spin-wave theory without anisotropy, and long waves travel at 24 km/s in the fastest direction. The long waves' speed in the slowest direction couldn't be settled. But the long waves depend too much on distant couplings for that to be given as a value. The higher magnons would be broadened by the electrons' spin flips. The model holds these small moments at a fixed size, so its magnons may be far off.", "The response is on a k-mesh of 324 points, with a smearing of 0.1 eV.", "A metal's distant couplings converge slowly. In our test on 142 metals of up to 16 atoms, by the force theorem, a k-mesh 1.5 times as fine, with the couplings faded out by 36 Å, changed the mean-field temperature by a median 1%. It changed those stiffnesses and magnon speeds that we would give as values by a median 3%, and one in ten by over 14%, and it reversed the order's stability against small turns in 9 of the metals.", "With all its spins parallel, the crystal lies 9.8 meV per spin above this order in r²SCAN, which is far more than in the model. The long magnons' speed rests on that energy, so the model's is doubtful.", "The remaining notes are on the crystal's structure and ground state.", "DFT often gives a metal weak moments that the real one lacks, so this one's may not be real."]}, "run_times": {"this_property": ["r²SCAN single point (10 atoms, 72 k-points, spin-polarised, light settings): 26 s on 4 vCPUs (Intel Xeon).", "r²SCAN single point with exchange couplings (10 atoms, 324 k-points, spin-polarised): 9.3 min on 16 vCPUs (Intel Xeon).", "UppASD, classical Heisenberg Monte Carlo temperature scan with the model's ground state and spin waves (4 spins and 1,744 couplings per cell, supercells of some thousands of spins): 6.1 min on 2 vCPUs (AMD EPYC).", "Together these used 2.7 vCPU-hours."]}}